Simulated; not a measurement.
{"formula": "RuRh2Pt2", "space_group": "Immm", "property": "optical response and colour of a metal", "method": {"name": "r²SCAN", "program": "dft", "known_error": "In our tests on 21 metals, its reflectance near 633 nm missed the measured one by 4 percentage points in the median, but by 19 to 28 in copper, TiN and AuAl₂, and in an earlier test by 38 in VN."}, "notes": ["The spectrum is that of independent particles, without local fields or spin–orbit coupling. The free electrons' damping isn't calculated, but taken as 0.1 eV. The transitions between bands are smeared by 0.1 eV, and their lifetimes, which would smooth peaks and dips, are left out.", "A reflectance is a flat surface's at normal incidence, and the colour is that of its mirror reflection in daylight. They and ε are means over polarisations. The film is free-standing and has that mean ε, and the sunlight is AM1.5G. The sphere is far smaller than the wavelength, and a value for a range is a mean over photon energy.", "The lowest plasmon is taken as the first energy at which ε₁ rises through zero with an ε₂ under 2, or under 5 if that zero is sharp."], "values": {"unscreened_plasma_energy_of_free_electrons_eV": 7.17, "least_unscreened_plasma_energy_over_polarisations_eV": 6.56, "polarisation_of_plasmon_and_onset": "along a", "lowest_plasmon_eV": null, "interband_onset_eV": null, "reflectance_percent": {"450 nm": 77, "550 nm": 80, "633 nm": 81, "650 nm": 81}, "permittivity_at_633_nm": {"ε1": -33, "ε2": 31}, "interband_ε2": {"0.5 eV": 206, "0.75 eV": 168, "1 eV": 93, "1.25 eV": 61, "1.5 eV": 44, "2 eV": 30, "3 eV": 14, "5 eV": 4.2}, "plasmonic_quality_−ε1/ε2_at_633_nm": 1.1, "colour_CIELAB": {"L*": 92, "a*": 0, "b*": 2, "C*": 2}, "sunlight_absorbed_by_an_opaque_piece_percent": 17, "daylight_through_a_10_nm_film_percent": 11, "width_of_hyperbolic_range_eV": 0.0, "absorption_of_a_small_sphere_in_water_um2_per_um3": {"400 to 700 nm": 7.0, "700 to 1350 nm": 1.4}, "mean_interband_ε2_from_800_to_2500_nm": 107}, "structure": {"cell": {"a": 2.716, "b": 3.842, "c": 13.703}, "sites": [["Ru", "2a", 0, 0, 0], ["Rh", "4i", 0, 0, 0.4052], ["Pt", "4i", 0, 0, 0.197]], "relaxed_in": "r²SCAN", "starting_structure": "a calculated one from the Alexandria database"}, "ground_state": {"method": "r²SCAN", "program": "dft", "energy_above_hull_meV_per_atom": 27, "magnetic_order": "none"}, "notes_on_the_results": {"notes": ["The free electrons' plasma energy is 7.17 eV (7.8 along a, 6.6 along b and 7.1 along c). The plasmon is given for light polarised along a, where the crystal conducts best. That polarisation's ε₁ first rises through zero at 9.03 eV, but with an ε₂ of 2.4 that is too damped to count as a plasmon. With such a loss a zero counts only if its width is under a fifth of its energy, and this one's width is 3.17 eV. That polarisation has no plasmon up to 24 eV.", "For light polarised along a, the ε₂ of the transitions between bands is already over 1 at 0.3 eV, the lowest energy that is looked at, so no onset is given.", "The absorption of a small sphere of it in water has no strong, clear peak between 0.5 and 5 eV, but rises to 88 μm² per μm³ by 5 eV. The sphere's plasmon needs ε₁ near −3.5 and a small ε₂."]}, "run_times": {"this_property": ["r²SCAN single point with independent-particle optics (5 atoms, 972 k-points, 486-point k-mesh for the optics, 94 bands, k·p interpolation between the k-points): 2.0 min on 4 vCPUs (AMD EPYC)."]}}